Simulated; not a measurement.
{"material": "amorphous SiO₂/largely crystalline HfO₂ with an oxide layer of 75% Ca and 25% In", "family": "dipole layers between amorphous silica and largely crystalline hafnia", "design": {"dopant": "In", "codopant": "Ca", "share": 75}, "added_cations_1e14_per_cm2": {"Ca": 5.44, "In": 1.81}, "method": "Learned potentials made this structure. NEP89 quenched the two films, and PET-MAD relaxed them, and then, with every mass set to 25 u, melted the middle of the stack at 5000 K, held it at 3200 K for 4.5 ps, cooled it to 1400 K in 9 ps and then to 100 K, and relaxed it. r²SCAN at 500 eV (PAW, Γ point, dipole correction) then relaxed it for up to 12 steps, towards 0.12 eV/Å. Atoms tagged 0 stayed where the potentials put them, and those tagged 2 moved as one body. The undoped stacks' and crystalline oxides' values were calculated beforehand in the DFT code, with the same PAW files. A threshold shift is the vacuum step of a blank, which is the same stack with a layer of HfO₂, less this stack's.", "check_against_measurements": "This method missed its check: for six elements, differences between mean shifts were 0.32 V off, where 0.25 was allowed and predicting no change gives 0.44. That supports a large change's direction, and not its size. The other quantities are unchecked. No measured shift was compared for Ca. No measured shift was compared for In.", "limits": "There is no silicon channel, gate metal or fixed charge, and the layer was put at the interface by hand. The potentials have no explicit long-range electrostatics. PET-MAD's energies favour large dipoles more than r²SCAN's do, so it probably exaggerates differences between layers. The slab's free faces can set its gap. The melt's height is fixed by an assumed volume for each oxide, which the added thickness mostly repeats.", "note": "This is one small glass. Its step scatters from glass to glass by 0.6 to 1.2 V, depending on the layer, so only the mean of many is a prediction. A state's shares are as the DFT code divides it among the atoms, and another division would give other shares.", "zero_of_the_shifts": "The blank only adds HfO₂ to HfO₂, which should shift nothing, yet its vacuum step lies 0.26 ± 0.05 V from that of the stack with no layer, for an unknown cause. So the zero of these shifts is unsure by about that much, and those from the blank were mostly more negative than the measured ones.", "threshold_shift_of_all_cells_V": {"mean": -0.703, "standard_error": 0.071, "cells": 127, "mean_from_the_stack_with_no_layer": -0.442}, "r2SCAN": {"vacuum_step_hafnia_less_silica_eV": -0.874, "slab_gap_eV": 4.147, "highest_filled_state_shares": {"O": 0.94, "Si": 0.01, "Hf": 0.01, "Ca": 0.02, "In": 0.02}, "lowest_empty_state_shares": {"O": 0.52, "Si": 0.04, "Hf": 0.33, "Ca": 0.05, "In": 0.07}, "threshold_shift_V": -0.543, "largest_force_left_eV_per_angstrom": 0.234, "dopants": {"Ca": {"effective_coordination_number": 4.54, "oxygen_bond_angstrom": 2.359, "share_of_its_oxygens_on_Si": 0.9, "share_of_its_oxygens_on_Hf": 0.2}, "In": {"effective_coordination_number": 5.17, "oxygen_bond_angstrom": 2.147, "share_of_its_oxygens_on_Si": 0.7, "share_of_its_oxygens_on_Hf": 0.4}}, "Si_O_Si_bridges": 38, "oxygens_on_one_Si": 20, "O_O_bonds": 0}, "structure_from_the_learned_potentials": {"cell_angstrom": [10.5, 10.5, 29.0], "elements": "O O O O O O Si O O O O O Si Si O O Si O O Si O O Si Si O O O Si O Si Si O O O O O Si O O O Si O O Si Si Si O Si Si Si Si Si O O Si Si O O O O O Si O O Si O O O O O O O Hf O Hf Hf O Hf Hf Hf O Hf O O O O O O O Hf Hf O Hf Hf O O O O Hf O O O Hf O O O O Hf O O O O O Hf O O O Hf Hf Hf O Hf O O O Hf Hf O O O O O O O O O O Hf Hf O O O Hf O O O O O Ca Ca Ca O O O Ca Ca In O Ca In O", "tags": "11011101000011110100001111110101011001101010001011111001111110011000000121112121222212212121211121221121211211122111211112222122112212222121112211111111111111111", "positions_angstrom": [[8.42, 3.616, 11.896], [0.432, 9.407, 14.792], [5.738, 10.232, 6.409], [7.207, 5.905, 12.348], [4.876, 5.647, 13.782], [4.597, 2.344, 10.029], [6.43, 6.566, 7.638], [9.521, 6.065, 11.166], [1.25, 0.537, 7.522], [0.655, 1.933, 5.402], [3.642, 8.702, 6.848], [6.142, 5.999, 9.159], [8.307, 5.215, 15.021], [4.713, 6.19, 9.894], [10.08, 1.138, 9.101], [4.59, 9.021, 13.031], [0.728, 7.141, 8.039], [2.189, 1.626, 9.645], [9.621, 7.134, 5.492], [8.644, 1.46, 8.377], [10.139, 5.967, 7.796], [3.02, 0.403, 5.73], [5.649, 5.509, 12.39], [4.209, 1.149, 14.47], [4.874, 6.594, 11.438], [5.367, 1.006, 13.223], [9.19, 8.75, 11.222], [3.339, 6.694, 16.305], [0.461, 9.756, 5.297], [5.153, 10.207, 12.13], [0.999, 1.764, 8.559], [3.841, 4.833, 9.809], [2.16, 6.698, 7.386], [0.691, 7.444, 9.672], [9.354, 5.406, 13.706], [4.944, 6.432, 6.923], [1.363, 0.512, 5.906], [8.145, 2.449, 9.587], [9.072, 0.473, 16.017], [7.773, 0.113, 8.151], [3.719, 1.035, 9.711], [8.379, 9.39, 5.98], [7.476, 3.842, 14.751], [7.14, 9.61, 7.037], [4.124, 10.233, 6.787], [3.674, 7.267, 7.558], [5.463, 4.045, 11.733], [10.28, 2.947, 6.387], [10.341, 7.502, 11.082], [8.121, 9.84, 11.908], [0.058, 0.396, 15.258], [9.035, 2.358, 11.006], [4.845, 0.267, 15.738], [0.056, 8.493, 7.443], [9.87, 8.713, 5.99], [4.124, 3.626, 10.89], [10.322, 1.409, 14.002], [8.034, 9.573, 13.492], [2.883, 3.569, 11.904], [9.053, 5.112, 16.451], [7.552, 6.656, 15.026], [9.252, 5.818, 6.44], [8.962, 2.128, 6.925], [4.015, 0.034, 10.958], [8.663, 5.186, 12.219], [9.746, 4.379, 5.796], [3.961, 7.389, 9.153], [6.796, 8.162, 7.701], [7.65, 5.815, 6.845], [4.055, 0.388, 8.28], [0.745, 3.134, 7.702], [0.819, 7.579, 12.377], [5.183, 6.716, 22.173], [3.796, 4.63, 18.67], [5.105, 0.354, 17.784], [8.603, 5.749, 18.273], [5.182, 2.832, 23.646], [6.928, 8.512, 19.534], [3.433, 4.128, 23.276], [1.578, 0.354, 18.215], [1.683, 2.833, 23.649], [6.934, 9.379, 23.274], [10.433, 0.35, 21.888], [6.933, 2.879, 21.692], [1.636, 9.493, 19.823], [5.185, 8.084, 23.644], [5.183, 0.025, 23.698], [3.246, 7.148, 17.928], [3.431, 2.878, 21.691], [1.769, 5.525, 18.487], [3.433, 9.379, 23.274], [6.932, 1.666, 17.929], [6.931, 4.128, 23.276], [0.029, 2.976, 19.553], [3.334, 9.761, 17.913], [1.71, 1.627, 19.985], [3.433, 0.351, 21.884], [1.444, 3.816, 14.251], [8.681, 6.715, 22.174], [10.436, 8.129, 21.688], [10.496, 6.596, 18.227], [8.626, 1.666, 20.037], [10.433, 9.376, 23.275], [10.496, 9.503, 17.896], [3.434, 5.601, 21.887], [8.684, 6.982, 20.039], [5.181, 2.069, 19.962], [1.682, 6.715, 22.172], [6.841, 9.681, 17.766], [8.681, 9.486, 19.635], [7.02, 7.058, 18.102], [8.683, 8.084, 23.645], [8.682, 0.025, 23.703], [7.072, 2.858, 19.521], [3.36, 1.809, 17.914], [0.994, 3.742, 17.797], [10.434, 2.876, 21.694], [8.67, 0.321, 18.031], [10.439, 8.251, 19.526], [3.307, 2.922, 19.596], [5.124, 7.042, 20.01], [5.184, 1.465, 22.173], [3.434, 8.128, 21.689], [1.683, 5.274, 23.699], [5.182, 5.275, 23.701], [5.291, 5.949, 18.357], [1.683, 1.465, 22.176], [8.684, 2.834, 23.649], [6.62, 4.497, 18.344], [1.641, 4.24, 20.069], [8.679, 5.274, 23.702], [6.932, 5.601, 21.886], [1.77, 6.982, 20.038], [6.936, 8.129, 21.688], [1.682, 8.083, 23.643], [6.935, 0.353, 21.886], [1.684, 0.024, 23.701], [3.374, 8.507, 19.576], [10.432, 4.129, 23.278], [4.938, 6.265, 16.384], [5.152, 9.614, 19.632], [8.876, 4.151, 19.435], [8.685, 1.466, 22.177], [10.431, 5.601, 21.888], [8.554, 0.944, 11.743], [1.309, 0.988, 16.19], [3.12, 7.612, 15.05], [6.566, 9.848, 11.356], [5.669, 7.867, 14.631], [8.02, 1.558, 14.111], [9.41, 7.942, 14.2], [3.997, 2.64, 15.118], [10.317, 1.507, 18.244], [2.794, 0.8, 13.713], [5.45, 4.227, 15.427], [2.446, 5.497, 13.325], [1.983, 3.056, 16.05], [2.408, 5.381, 16.374], [2.293, 9.074, 13.52], [1.37, 2.317, 12.829], [0.115, 2.562, 11.184]]}, "structure_after_r2SCAN": {"cell_angstrom": [10.5, 10.5, 29.0], "elements": "O O O O O O Si O O O O O Si Si O O Si O O Si O O Si Si O O O Si O Si Si O O O O O Si O O O Si O O Si Si Si O Si Si Si Si Si O O Si Si O O O O O Si O O Si O O O O O O O Hf O Hf Hf O Hf Hf Hf O Hf O O O O O O O Hf Hf O Hf Hf O O O O Hf O O O Hf O O O O Hf O O O O O Hf O O O Hf Hf Hf O Hf O O O Hf Hf O O O O O O O O O O Hf Hf O O O Hf O O O O O Ca Ca Ca O O O Ca Ca In O Ca In O", "tags": "11011101000011110100001111110101011001101010001011111001111110011000000121112121222212212121211121221121211211122111211112222122112212222121112211111111111111111", "positions_angstrom": [[8.407, 3.612, 11.937], [0.362, 9.795, 14.508], [5.738, 10.232, 6.409], [7.206, 5.947, 12.38], [4.963, 5.704, 13.789], [4.61, 2.311, 10.021], [6.43, 6.566, 7.638], [9.494, 6.069, 11.151], [1.25, 0.537, 7.522], [0.655, 1.933, 5.402], [3.642, 8.702, 6.848], [6.142, 5.999, 9.159], [8.488, 5.146, 15.102], [4.71, 6.177, 9.868], [10.077, 1.117, 9.078], [4.65, 9.116, 13.05], [0.728, 7.141, 8.039], [2.181, 1.615, 9.649], [9.621, 7.134, 5.492], [8.644, 1.46, 8.377], [10.139, 5.967, 7.796], [3.02, 0.403, 5.73], [5.654, 5.49, 12.384], [4.184, 1.447, 14.226], [4.82, 6.542, 11.429], [5.379, 1.137, 13.036], [9.14, 8.768, 10.994], [3.116, 7.081, 15.95], [0.461, 9.756, 5.297], [5.167, 10.261, 12.072], [0.999, 1.764, 8.559], [3.903, 4.799, 9.687], [2.16, 6.698, 7.386], [0.7, 7.427, 9.658], [9.354, 5.473, 13.706], [4.944, 6.432, 6.923], [1.363, 0.512, 5.906], [8.121, 2.452, 9.573], [8.894, 0.827, 15.694], [7.773, 0.113, 8.151], [3.705, 1.024, 9.705], [8.379, 9.39, 5.98], [7.447, 3.977, 14.715], [7.14, 9.61, 7.037], [4.124, 10.233, 6.787], [3.674, 7.267, 7.558], [5.503, 4.048, 11.675], [10.28, 2.947, 6.387], [10.275, 7.529, 11.013], [8.108, 9.787, 11.807], [-0.09, 0.761, 14.988], [9.019, 2.364, 10.977], [4.7, 0.636, 15.554], [0.056, 8.493, 7.443], [9.87, 8.713, 5.99], [4.162, 3.638, 10.818], [10.186, 1.77, 13.74], [8.009, 9.264, 13.333], [2.894, 3.692, 11.776], [9.268, 4.87, 16.48], [7.832, 6.628, 15.49], [9.252, 5.818, 6.44], [8.962, 2.128, 6.925], [3.971, -0.005, 10.934], [8.655, 5.205, 12.231], [9.746, 4.379, 5.796], [3.961, 7.389, 9.153], [6.796, 8.162, 7.701], [7.65, 5.815, 6.845], [4.055, 0.388, 8.28], [0.745, 3.134, 7.702], [0.716, 7.694, 12.318], [4.886, 7.256, 21.807], [3.566, 5.291, 18.619], [4.869, 0.925, 17.574], [8.35, 6.25, 17.77], [4.885, 3.372, 23.28], [6.687, 9.042, 19.203], [3.135, 4.668, 22.91], [1.215, 0.833, 17.95], [1.386, 3.373, 23.282], [6.637, 9.919, 22.908], [10.136, 0.89, 21.522], [6.635, 3.419, 21.326], [1.317, 9.989, 19.529], [4.888, 8.624, 23.278], [4.885, 0.565, 23.332], [2.97, 7.703, 17.514], [3.134, 3.418, 21.325], [1.537, 6.025, 18.177], [3.136, 9.919, 22.908], [6.677, 2.249, 17.537], [6.633, 4.668, 22.91], [-0.284, 3.539, 19.207], [3.035, 10.402, 17.689], [1.427, 2.144, 19.646], [3.136, 0.891, 21.518], [1.418, 4.108, 14.052], [8.384, 7.255, 21.808], [10.139, 8.669, 21.322], [10.24, 7.088, 17.782], [8.314, 2.211, 19.669], [10.136, 9.916, 22.909], [10.213, 9.993, 17.572], [3.137, 6.141, 21.521], [8.426, 7.474, 19.631], [4.891, 2.555, 19.581], [1.385, 7.255, 21.806], [6.632, 10.236, 17.495], [8.45, 10.019, 19.331], [6.746, 7.606, 17.771], [8.386, 8.624, 23.279], [8.385, 0.565, 23.337], [6.78, 3.415, 19.151], [3.358, 2.489, 17.459], [1.224, 3.994, 17.677], [10.136, 3.416, 21.328], [8.402, 0.839, 17.714], [10.153, 8.718, 19.178], [2.96, 3.489, 19.201], [4.845, 7.628, 19.668], [4.887, 2.005, 21.807], [3.137, 8.668, 21.323], [1.385, 5.814, 23.333], [4.885, 5.815, 23.335], [5.031, 6.531, 18.034], [1.386, 2.005, 21.81], [8.387, 3.374, 23.283], [6.304, 5.012, 17.882], [1.241, 4.85, 19.807], [8.382, 5.814, 23.336], [6.634, 6.141, 21.52], [1.495, 7.513, 19.656], [6.639, 8.669, 21.322], [1.385, 8.623, 23.277], [6.638, 0.893, 21.52], [1.386, 0.564, 23.335], [3.094, 9.052, 19.231], [10.135, 4.669, 22.912], [4.741, 6.817, 16.041], [4.897, 10.144, 19.307], [8.551, 4.713, 19.079], [8.388, 2.006, 21.811], [10.133, 6.141, 21.522], [8.564, 0.909, 11.695], [1.128, 1.378, 15.93], [2.63, 7.703, 14.597], [6.552, 9.89, 11.272], [6.056, 7.946, 14.374], [7.857, 1.892, 13.88], [9.706, 7.999, 14.212], [4.056, 2.99, 14.714], [10.026, 2.06, 17.889], [2.773, 1.067, 13.485], [5.476, 4.409, 15.594], [2.492, 5.75, 13.126], [2.062, 3.371, 15.816], [2.331, 5.687, 16.193], [2.242, 9.37, 13.216], [1.341, 2.565, 12.68], [0.085, 2.676, 11.016]]}, "run_times": ["melt and quench of 2 cells with the learned potential PET-MAD, 64 runs (161 atoms): 2,178 to 7,550 s each on 4 vCPUs (AMD EPYC, Intel Xeon).", "r²SCAN relaxation, 127 runs (161 atoms): 115 to 838 s each on 16 vCPUs (AMD EPYC, Intel Xeon).", "HSE06 single point, 4 runs (161 atoms): 594 to 730 s each on 16 vCPUs (AMD EPYC)."]}